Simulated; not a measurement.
{"formula": "NiPSe3", "space_group": "C2/m", "property": "relaxed structure and formation energy", "method": {"name": "r²SCAN+rVV10", "program": "dft", "known_error": "On layered crystals in our tests, it missed measured formation enthalpies by 0.08 eV per atom and volumes by 1.9% on average. Its competing phases and elements may have used any of our builds. Put on one zero, their energies agreed within 0.13 meV per atom in nine of ten, but about one magnetic run in fifty ended in another state."}, "notes": ["A learned potential took the relaxation's first steps, and DFT finished it. No distortion of lower symmetry was looked for, except any that an order of spins or orbitals brings, so the crystal may be unstable against one.", "The hull is built from a list of measured and predicted phases of these elements, in the same method. Most of those were relaxed by a learned potential and then loosely by DFT, which in a few left the potential's cell as it was.", "In our tests the cohesive energies of 22 transition metals missed by 0.4 eV per atom on average, and a compound carries its elements' errors in proportion.", "A label such as Se1 counts that element's sites, in the structure's order.", "Its gap is called direct or indirect in the zone of the magnetic cell, which is twice as large as the crystal's primitive cell and folds its bands.", "Without a U, the gap in r²SCAN+rVV10 of a compound with moments on an open d shell can be several times too narrow.", "r²SCAN+rVV10 can choose the wrong magnetic order, or give one to a crystal that really has none."], "structure": {"cell": {"a": 6.132, "b": 10.626, "c": 6.886, "beta": 106.75}, "sites": [["Ni", "4g", 0, 0.167, 0], ["P", "4i", 0.4456, 0, 0.8339], ["Se", "4i", 0.2284, 0, 0.2412], ["Se", "8j", 0.2465, 0.175, 0.7594]], "relaxed_in": "r²SCAN+rVV10", "before_relaxation": {"source": "a calculated one from the Materials Project", "space_group": "C2/m", "cell": {"a": 6.16, "b": 10.677, "c": 6.932, "beta": 107.18}, "sites": [["Ni", "4g", 0, 0.1666, 0], ["P", "4i", 0.4436, 0, 0.8308], ["Se", "4i", 0.2185, 0, 0.2311], ["Se", "8j", 0.2436, 0.1792, 0.769]]}}, "values": {"formation_energy_eV_per_atom": -0.282, "energy_above_hull_meV_per_atom": 0, "cohesive_energy_eV_per_atom": 3.59, "band_gap_eV": 1.22, "gap_is_direct": false, "least_direct_gap_eV": 1.29, "density_g_per_cm3": 5.05, "volume_Å3_per_atom": 21.48, "magnetic_order": "antiferromagnetic", "kind_of_order_is_decided_in_this_method": true, "net_moment_μB_per_formula_unit": 0.0, "dimensions_of_bonding": 2, "is_polar": false, "nearest_neighbours_Å": {"P–P": 2.19, "P–Se": 2.2, "Ni–Se": 2.55}, "neighbours": {"Ni": "6 Se at 2.55 Å [NiSe₆ octahedron, angles 85 to 98°]", "P": "1 P at 2.19 Å and 3 Se at 2.20 Å", "Se1": "1 P at 2.20 Å and 2 Ni at 2.55 Å", "Se2": "1 P at 2.20 Å and 2 Ni at 2.55 Å"}, "shortest_distances_of_other_pairs_Å": {"Ni–Ni": 3.54}, "lowest_mixture_of_other_formulas": [{"formula": "NiSe2", "space_group": "Pa-3", "share_of_atoms": 0.54, "formation_energy_eV_per_atom": -0.346, "structure_is_from": "the Materials Project"}, {"formula": "P2Se3", "space_group": "P2_1/c", "share_of_atoms": 0.4, "formation_energy_eV_per_atom": -0.069, "structure_is_by_analogy": true}, {"formula": "NiP2", "space_group": "Pnnm", "share_of_atoms": 0.06, "formation_energy_eV_per_atom": -0.453, "structure_is_by_analogy": true}], "energy_above_that_mixture_meV_per_atom": -41}, "measured": ["Measured: optical gap 1.2 eV."], "notes_on_the_results": {"notes": ["Through its 6 Se, Ni shares edges with 3 Ni, and corners with 6 P. Through its 3 Se, P shares corners with 6 Ni.", "The strongest bonds, judged by their lengths, form layers, and the shortest contact between those is P–Se at 3.91 Å.", "The formation energy is relative to ferromagnetic fcc Ni, black P (measured enthalpies usually start from red P or else from white P, which lies higher) and trigonal Se.", "Another structure of this formula, one built by analogy with a form of MnPSe₃, in space group R-3, lies 1 meV per atom above the crystal, which counts as a tie, and has nearly the same volume.", "The relaxed crystal is itself among the listed phases, one from the Materials Project, and the Materials Project or the COD lists a sample in its space group."]}, "run_times": {"relaxation_and_ground_state": ["r²SCAN+rVV10 single point, 3 runs (10 atoms): from 9 s (100 k-points, light settings) to 15 s (45 k-points, spin-polarised) on 4 vCPUs, summing to 38 s.", "r²SCAN+rVV10 single point, 16 runs (spin-polarised): from 7 s (10 atoms, 100 k-points, light settings) to 16 s (20 atoms, 48 k-points, light settings) on 16 vCPUs, summing to 2.9 min.", "r²SCAN+rVV10 relaxation, 3 runs (spin-polarised): from 12 s (10 atoms, 180 k-points, 2 steps) to 26 s (10 atoms, 100 k-points, 8 steps) on 16 vCPUs (AMD EPYC), summing to 51 s.", "r²SCAN+rVV10 relaxation (20 atoms, 90 k-points, spin-polarised, 2 steps): 3 s on one H100 GPU.", "r²SCAN+rVV10 single point with band energies (20 atoms, 90 k-points, bands at 69 k-points, spin-polarised): 4 s on one H100 GPU.", "r²SCAN+rVV10 single point with band energies (20 atoms, 90 k-points, bands at 34 k-points, spin-polarised): 34 s on 16 vCPUs (Intel Xeon).", "r²SCAN+rVV10 single point with band energies (20 atoms, 90 k-points, bands at 11 k-points, spin-polarised): 65 s on 4 vCPUs (Intel Xeon 6975P-C).", "Together these used 76 vCPU-minutes and 7 s of an H100."]}}